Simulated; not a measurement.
{"formula": "BeI2", "space_group": "Ibam", "property": "point defect", "of": {"defect": "interstitial Cu"}, "method": {"name": "r²SCAN+rVV10 supercell at one k-point, searched from several starting structures in PBEsol, corrected for its size, and set against HSE06's band edges", "program": "VASP 6.6.1, with our DFT code for the band edges and the permittivity, and pydefect 0.10.1 for the correction"}, "notes": ["Charges from +3 to −3 were calculated, in a supercell of 48 atoms whose images lie 12.0 Å apart. There, at one mean-value k-point, away from Γ, VASP relaxed 18 defect structures with PBEsol, and then, with r²SCAN+rVV10, the best at each charge that the defect held. A relaxation stops, often at its first step in the second functional, once it is predicted to gain under 4 meV more in the first or 8 meV in the second, and that gain is counted. One that runs out of steps may have up to 50 meV left. The size correction (after Kumagai and Oba) uses a static permittivity of 4.0 to 6.1 by axis.", "Where Cu has a partly filled d or f shell, its levels are less sure, since r²SCAN misplaces such a shell.", "Each charge's spin was chosen at a k-point that splits degenerate levels, and in PBEsol unless another came close there, so a higher one may be the true one. Only the nearest neighbours are listed, so longer bonds may be left out. HSE06 often makes so wide a gap too narrow, by a few tenths of an eV or, in the widest, by over 2 eV, so levels may lie further from one edge or both than is given, and one just inside the true gap may be missed. The edges' error also passes into the formation energies of charged states, and of those with a shallow or localised carrier.", "The remaining notes are on the crystal's structure and ground state.", "A real form can lie above another if it is made at high pressure or temperature. DFT can also misrank two forms, as r²SCAN puts rutile above anatase, and hcp Co above bcc.", "The gap of a halide in r²SCAN+rVV10 is typically 25 to 35% too narrow, by our tests.", "With spin–orbit coupling a gap in r²SCAN+rVV10 is usually too narrow, so it needn't be nearer the real one than the gap without."], "caution": "Some of these results are doubtful; see the notes after them.", "values": {"host_band_gap_eV": 4.78, "stable_charges": [1, -1], "transition_levels": [{"charges": "+1/-1", "above_valence_band_eV": 3.04, "below_conduction_band_eV": 1.74}], "formation_energy_with_fermi_level_at_valence_band_top_eV": {"+1": -0.13, "0": 3.24, "-1": 5.94, "-2": 10.95}, "formation_energy_with_fermi_level_in_mid_gap_eV": 2.25, "growth_for_these_energies": {"chemical_potentials_from_elements_at_0_K_eV": {"Cu": -0.46}, "in_equilibrium_with": ["elemental Be", "solid CuBe₃ from the Materials Project"]}, "capture_of_a_carrier": {"charge_before": -1, "captures": "hole", "zero_phonon_line_eV": 2.7, "relaxation_energy_eV": 0.69, "mean_phonon_energy_meV": 37, "huang_rhys_factor": null, "classical_barrier_to_nonradiative_capture_eV": 1.45, "emission_peak_if_radiative_eV": 2.01, "emission_width_at_300_K_eV": 0.48}}, "structure": {"cell": {"a": 5.985, "b": 11.329, "c": 6.01}, "sites": [["Be", "4a", 0, 0, 0.25], ["I", "8j", 0.224, 0.1186, 0]], "relaxed_in": "r²SCAN+rVV10", "starting_structure": "a measured one from the Crystallography Open Database"}, "ground_state": {"method": "r²SCAN+rVV10", "program": "our DFT code", "energy_above_hull_meV_per_atom": 13, "magnetic_order": "none"}, "notes_on_the_results": {"notes": ["Aligned by the mean electrostatic potential, HSE06's valence-band top lies 0.38 eV below r²SCAN+rVV10's, and its conduction-band bottom 0.19 eV above r²SCAN+rVV10's, whose gap is 4.21 eV with the supercell's settings. These values leave out spin–orbit coupling, which narrows the ground state's gap by 0.34 eV. Unless it is said below, a deep level stays put while those edges move, so its depth changes by that edge's shift.", "The level (+1/−1) takes more than one electron at once (negative U), and there the charge 0 lies 0.34 eV higher.", "At a charge of +1, it has 4 I at 2.64 Å and 2 Be at 2.99 Å. At a charge of −1, it has 2 Be at 2.16 Å, and 2 Be atoms have moved 1.2 Å towards it.", "By these energies the crystal can't form from I₂ at 1000 K and 1 bar (−1.06 eV for I), so the growth that needs the least of that gas is taken, whether or not it is the best. From its element at 0 K, whatever else that would form, it costs 0.46 eV less.", "At a charge of −1 the defect can capture a hole from the valence-band top, which frees 2.70 eV. The atoms then move, by 11.9 amu^½ Å in mass-weighted distance, and give 0.69 eV to phonons, so the emission peaks at 2.01 eV. Of that relaxation, 0.10 eV is the correction for the cell's size, mostly for the ions' polarisation beyond it. The motion and its forces are only those within the cell. By the forces that set off that motion, the phonons' mean energy is 37 meV, and so the Huang–Rhys factor is 19. That makes the band 0.38 eV wide at half its height in the cold, and 0.48 eV at 300 K. The two states' parabolas cross 1.5 eV up, which is the classical barrier to capture without light. Any error in HSE06's gap passes into these energies. This capture is at the level (0/−1), 2.70 eV above the valence-band top and 2.08 eV below the conduction-band bottom. That isn't among the levels above, since the state at a charge of 0 misses being stable by 0.34 eV where it comes nearest. In that state, with one unpaired electron and 70% of the atoms' spin on one Cu, one Be and one I, it has 2 Be at 2.22 to 2.41 Å and 2 I at 2.62 to 2.68 Å, and one Be atom has moved 1.1 Å towards it. Stiff modes rule the phonons' mean energy, and far softer ones the atoms' motion, so that Huang–Rhys factor can't be trusted. The hole is taken from its band's edge, though by this method it first traps itself in this crystal, by 0.20 eV, which would lower the zero-phonon line by as much. In our tests in GaN, this method's emission peaks were 0.15 to 0.9 eV too low.", "With the Fermi level at the valence-band top, the formation energy is 16.84 eV at a charge of −3. By these runs that charge is never stable, and in a larger cell the defect may not keep it.", "With the Fermi level less than 0.13 eV above the valence-band top its energy is below zero, so it would form until it had pushed the Fermi level back.", "The remaining notes are on the crystal's structure and ground state.", "The crystal lies 13 meV per atom above another structure of this formula, a measured one (COD 1526855) in space group I4_1/acd."], "on_the_method": {"known_error": "This sort of defect wasn't checked systematically, but donors' levels deeper than 0.1 eV were 0.4 eV from measured ones on average, and anion vacancies' 0.6 eV; formation energies were 0.5 eV off for Schottky and Frenkel pairs, nearly all in halides, and a like calculation of neutral oxygen vacancies was 0.8 eV off."}}, "run_times": {"this_property": ["Our DFT code, r²SCAN single point, 2 runs (6 atoms): 6 s (48 k-points) and 10 s (200 k-points) on 4 vCPUs (AMD EPYC).", "Our DFT code, r²SCAN single point with band energies, 3 runs (6 atoms, 48 k-points): from 6 s (bands at 11 k-points) to 11 s (bands at 77 k-points) on 4 vCPUs (AMD EPYC), summing to 24 s.", "Our DFT code, HSE06 single point with band energies (6 atoms, 32 k-points, bands at 4 k-points): 47 s on 16 vCPUs (Intel Xeon).", "Our DFT code, r²SCAN single point with band energies (6 atoms, 5×5×5 k-mesh, bands at 4 k-points): 6 s on 4 vCPUs (Intel Xeon).", "Our DFT code, r²SCAN DFPT Γ-point phonons, permittivity and Born charges with their ground state (6 atoms, 48 k-points, further k-points of its own for the field's response): 17 s on 16 vCPUs (Intel Xeon).", "pydefect, finite-size charge corrections, 21 runs: 1 to 3 s each on 4 vCPUs (AMD EPYC), summing to 42 s.", "Its runs, timed or not, include those on the perfect crystal, and any on an element, but not those behind its hull of competing phases."]}}